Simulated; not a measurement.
{"formula": "SrLaO2At", "space_group": "P2_1/m", "property": "refractive index and optical absorption", "method": {"name": "r²SCAN+rVV10 by independent particles, moved to HSE06's gap, without excitons, local fields, phonons or spin–orbit coupling", "program": "dft", "known_error": "In our tests on 54 crystals with direct gaps over 1.2 eV, it missed the refractive index measured below the gap by 3% on average, while Abbe numbers were about a quarter too high, and absorption near the edge was often only half the measured."}, "notes": ["If p, d or f levels of At form a band edge, spin–orbit coupling mixes them, which can shrink the spread between polarisations. r²SCAN+rVV10 misplaces the f levels of La, so the transitions from or to them are unreliable.", "The onsets share the error of HSE06's gap. We have no test against measurement on compounds of Po or At, and in our tests on 56 of Tl, Pb or Bi, HSE06 without spin–orbit coupling missed the measured gap by 0.5 eV on average, and was usually too wide.", "The remaining notes are on the crystal's structure and ground state.", "Nearly all the compounds of At from which the hull is built are copies of like elements' compounds, so a missing competing phase is likelier than usual.", "Spin–orbit coupling, left out unless a result names it, is strong in At. In our r²SCAN tests it raised four astatides' formation energies by 0.2 eV per At atom, lowered KAtF₄'s by as much, and narrowed the astatides' gaps by up to 0.9 eV.", "The gap in r²SCAN+rVV10 is typically 20 to 30% too narrow, by our tests.", "With spin–orbit coupling a gap in r²SCAN+rVV10 is usually too narrow, so it needn't be nearer the real one than the gap without."], "caution": "Some of these results are doubtful; see the notes after them.", "structure": {"cell": {"a": 7.493, "b": 4.369, "c": 8.384, "beta": 105.73}, "sites": [["Sr", "2e", 0.1476, 0.25, 0.4156], ["La", "2e", 0.1441, 0.25, 0.904], ["O", "2e", 0.9817, 0.25, 0.1083], ["O", "2e", 0.9955, 0.25, 0.6378], ["At", "2e", 0.5442, 0.25, 0.2606]], "relaxed_in": "r²SCAN+rVV10", "starting_structure": "a guess, made by putting other elements into another crystal's structure, with its cell estimated from like compounds, by learned potentials and a fit to DFT's volumes"}, "values": {"refractive_index_at_long_wavelengths": 2.01, "electronic_permittivity": 4.05, "refractive_index_at_589_nm": 2.07, "refractive_index_at_589_nm_by_polarisation": {"nearly perpendicular to the bc plane": 2.03, "along b": 2.07, "at 6° from c": 2.12}, "birefringence_at_long_wavelengths": 0.074, "birefringence_at_589_nm": 0.085, "abbe_number": 23, "onset_of_direct_absorption_at_1_per_μm_eV": 4.14, "onset_above_band_gap_eV": 0.07, "onset_of_direct_absorption_at_10_per_μm_eV": 5.0, "direct_absorption_at_589_nm_per_μm": 0, "efficiency_of_an_ideal_solar_cell_0.5_μm_thick_by_direct_absorption_percent": 0.0}, "ground_state": {"method": "r²SCAN+rVV10", "program": "dft", "energy_above_hull_meV_per_atom": 0, "magnetic_order": "none"}, "notes_on_the_results": {"notes": ["Every transition is moved up by 0.45 eV, which makes the least direct gap 4.07 eV, as in HSE06. That is also its band gap.", "The transition across r²SCAN+rVV10's least direct gap, at Γ, is allowed: its Kane energy 2|p|²/m is 3.38 eV, as a mean over polarisations. Another strong transition lies only 0.11 eV higher, and isn't counted.", "Some polarisation reaches 1 per μm at 4.07 eV, and at 4.70 eV all of them do, a spread of 0.62 eV. The first polarisation lies along b and the last nearly perpendicular to the bc plane, 90° apart.", "Up to 11 eV, the mean ε₂, smoothed by 0.1 eV, has a peak of 7.0 at 6.7 eV.", "Spin–orbit coupling, which is left out, narrows the least direct gap by 0.75 eV, and may move the onsets by as much."]}, "run_times": {"this_property": ["HSE06 single point with band energies (10 atoms, 30 k-points, bands at 7 k-points): 32 s on 16 vCPUs (Intel Xeon).", "r²SCAN+rVV10 single point with independent-particle optics, 2 runs (10 atoms, 72 k-points): 28 s (1 k-point for the optics, 58 empty bands) and 5.7 min (82 empty bands, k·p interpolation between the k-points) on 4 vCPUs (Intel Xeon).", "Together these used 33 vCPU-minutes."]}}